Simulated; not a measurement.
{"material": "amorphous Si₀.₇Mg₀.₃O₁.₀₃N₀.₄₄ on monolayer MoS₂", "family": "amorphous insulators on monolayer channels", "design": {"channel": "MoS2", "host": "Si", "guest": "Mg", "share": 0.3, "nitrogen": 0.3}, "what": "one cell of amorphous Si₀.₇Mg₀.₃O₁.₀₃N₀.₄₄", "formula": "Mg15N22O52Si35", "method": "Quenched from the melt with the learned potential PET-MAD, which also gave the vibrations, and relaxed with its cell in r²SCAN (our DFT code). The gap with vibrations is from one snapshot, so its difference from the gap at rest is noisy. A gap is at Γ. It passes over one filled level for every 20 anions, and up to as many empty ones that are spread over fewer than ten atoms. The optical permittivity is from r²SCAN in VASP.", "check_against_measurements": {"summary": "This method failed its check, against 20 barriers for holes by photoemission on MoS₂ and WS₂ of one or more layers. A change of insulator was 1.31 eV off (root mean square), where 0.5 was allowed and predicting no change gives 1.28. The values were 1.0 eV off, and the worst, one each of TiO₂ and ZnO, 2.5 eV. Three changes of channel on silica were 0.95 eV off, against 0.57. Six conduction edges by internal photoemission were from 0.4 eV too low to 1.4 eV too high. These figures are from before hydrogen was tethered to the anions in the melt. The channel's gap, which the barrier for electrons subtracts, is unchecked, as are the density, the permittivity and the bonds.", "properties": {}}, "caveats": ["By our own rule, a cell is partly crystallised if its cations' strongest Bragg peak is over half a perfect crystal's. Glassy ones have 0.15 to 0.4 of it, and some lie between.", "The hybrid's gaps of these glasses can miss those of real films by about 2 eV either way. Silica's is 9.9 eV against a measured 8.9 (Afanas'ev and Stesmans, 2000)."], "quench_ps": 13.8, "partly_crystallised": false, "density_g_cm3": 2.603, "optical_permittivity_zz": 2.769, "gap_ev": {"r2scan": 3.744, "hse06": 4.667, "dielectric_dependent_pbe0": 6.408, "dielectric_dependent_pbe0_with_vibrations": 6.474}, "cations": {"Mg": {"anions_around": 4.667, "median_bond_angstrom": 2.079}, "Si": {"anions_around": 3.943, "median_bond_angstrom": 1.659}}, "largest_force_left_ev_angstrom": 0.046, "structure_from_learned_potential": {"lattice_angstrom": [[11.736, 0.0, 0.0], [0.0, 11.736, 0.0], [0.0, 0.0, 11.736]], "sites_fractional": [["O", 0.2179, 0.565, 0.8547], ["O", 0.8361, 0.7729, 0.9718], ["O", 0.2111, 0.9557, 0.1693], ["N", 0.7022, 0.4911, 0.7363], ["Mg", 0.7543, 0.1885, 0.2899], ["N", 0.4005, 0.5216, 0.725], ["Si", 0.331, 0.4927, 0.8602], ["O", 0.0559, 0.8887, 0.5592], ["Mg", 0.2197, 0.7224, 0.8804], ["O", 0.2334, 0.5871, 0.3774], ["O", 0.3064, 0.2937, 0.152], ["O", 0.504, 0.9452, 0.7945], ["Si", 0.3868, 0.6667, 0.7076], ["N", 0.0003, 0.6272, 0.0527], ["Si", 0.4486, 0.054, 0.8611], ["O", 0.1719, 0.1775, 0.8368], ["Mg", 0.4584, 0.3321, 0.4424], ["Mg", 0.5642, 0.4915, 0.6318], ["Mg", 0.4758, 0.2818, 0.9237], ["Mg", 0.6696, 0.8181, 0.0279], ["Si", 0.1873, 0.0495, 0.8834], ["Si", 0.7699, 0.4551, 0.2613], ["Si", 0.9637, 0.3968, 0.7663], ["Si", 0.3372, 0.449, 0.6072], ["O", 0.0962, 0.3803, 0.7969], ["Si", 0.3874, 0.0021, 0.4913], ["Si", 0.6121, 0.0881, 0.068], ["O", 0.4911, 0.049, 0.1549], ["Mg", 0.207, 0.7943, 0.5862], ["O", 0.9079, 0.4602, 0.2837], ["O", 0.2587, 0.9774, 0.5452], ["Si", 0.1912, 0.3668, 0.1234], ["O", 0.7275, 0.2588, 0.7528], ["N", 0.2001, 0.8446, 0.3814], ["Si", 0.4145, 0.1936, 0.6384], ["O", 0.2068, 0.4901, 0.5875], ["Si", 0.1397, 0.5296, 0.4745], ["Mg", 0.7874, 0.764, 0.8037], ["O", 0.4732, 0.8925, 0.4959], ["N", 0.3609, 0.7143, 0.5773], ["O", 0.4224, 0.4975, 0.5094], ["O", 0.643, 0.3553, 0.9316], ["Si", 0.184, 0.3087, 0.8769], ["Si", 0.9652, 0.7647, 0.0185], ["N", 0.6241, 0.7685, 0.1995], ["O", 0.7413, 0.9057, 0.5714], ["O", 0.8434, 0.0456, 0.3145], ["N", 0.808, 0.6824, 0.6252], ["O", 0.1336, 0.3216, 0.0079], ["O", 0.7966, 0.4577, 0.5276], ["N", 0.3217, 0.3524, 0.8763], ["Mg", 0.3792, 0.9487, 0.064], ["Si", 0.4766, 0.7556, 0.5037], ["O", 0.9277, 0.3021, 0.6712], ["O", 0.8629, 0.0841, 0.6909], ["N", 0.5384, 0.1188, 0.9506], ["O", 0.4202, 0.6316, 0.1752], ["O", 0.5938, 0.3679, 0.5257], ["N", 0.7486, 0.4336, 0.1231], ["Si", 0.6536, 0.693, 0.3209], ["N", 0.6834, 0.2001, 0.1267], ["Si", 0.1269, 0.6258, 0.1172], ["Si", 0.8056, 0.536, 0.6457], ["Si", 0.4823, 0.7476, 0.2252], ["O", 0.6335, 0.7744, 0.8579], ["Si", 0.1318, 0.9611, 0.4707], ["O", 0.2393, 0.701, 0.053], ["N", 0.3556, 0.3086, 0.5938], ["Mg", 0.7211, 0.9429, 0.253], ["O", 0.9284, 0.8409, 0.7434], ["O", 0.1074, 0.6911, 0.2381], ["N", 0.7596, 0.2094, 0.5266], ["O", 0.3812, 0.8418, 0.2144], ["N", 0.4702, 0.1058, 0.5448], ["N", 0.3209, 0.0152, 0.9174], ["O", 0.1261, 0.9696, 0.7839], ["Si", 0.8232, 0.2082, 0.6606], ["O", 0.7327, 0.7675, 0.4061], ["Si", 0.0034, 0.3655, 0.3183], ["Si", 0.0793, 0.9804, 0.1157], ["Si", 0.1473, 0.7065, 0.3676], ["Si", 0.66, 0.3319, 0.0737], ["O", 0.705, 0.5673, 0.3115], ["N", 0.8717, 0.4024, 0.8774], ["O", 0.0964, 0.3493, 0.22], ["Mg", 0.3957, 0.5608, 0.3578], ["Si", 0.3318, 0.593, 0.0745], ["O", 0.429, 0.1627, 0.7688], ["Mg", 0.8886, 0.4885, 0.0239], ["O", 0.4305, 0.4189, 0.2967], ["N", 0.0712, 0.066, 0.4089], ["Mg", 0.9034, 0.953, 0.6156], ["O", 0.94, 0.2411, 0.3272], ["O", 0.6111, 0.0482, 0.3449], ["O", 0.7242, 0.349, 0.3451], ["Mg", 0.6554, 0.0591, 0.521], ["Si", 0.7233, 0.3429, 0.4903], ["O", 0.5143, 0.3449, 0.0965], ["Si", 0.2821, 0.9163, 0.283], ["O", 0.5922, 0.7188, 0.5745], ["N", 0.0757, 0.6605, 0.4854], ["Si", 0.4308, 0.321, 0.2044], ["O", 0.0621, 0.8012, 0.9193], ["O", 0.1027, 0.0288, 0.9915], ["Si", 0.738, 0.3786, 0.825], ["O", 0.471, 0.2196, 0.2963], ["Si", 0.5039, 0.8229, 0.8653], ["O", 0.4065, 0.5458, 0.9701], ["O", 0.0205, 0.0799, 0.187], ["O", 0.1312, 0.7521, 0.7264], ["Si", 0.9728, 0.1002, 0.3165], ["N", 0.3897, 0.7462, 0.8197], ["N", 0.5055, 0.6995, 0.3676], ["Si", 0.487, 0.0803, 0.289], ["Mg", 0.9879, 0.6881, 0.6328], ["O", 0.9426, 0.522, 0.6917], ["O", 0.4915, 0.8425, 0.003], ["O", 0.071, 0.4198, 0.4269], ["Si", 0.0566, 0.8522, 0.7896], ["O", 0.9993, 0.8657, 0.1132], ["N", 0.2209, 0.5102, 0.1239], ["N", 0.3649, 0.0196, 0.3464], ["O", 0.6903, 0.9746, 0.0887], ["Si", 0.7243, 0.7705, 0.5487]]}, "structure_after_r2scan": {"lattice_angstrom": [[11.209, -0.272, -0.021], [-0.272, 11.89, -0.015], [-0.021, -0.015, 11.914]], "sites_fractional": [["O", 0.215, 0.553, 0.8579], ["O", 0.8244, 0.7592, 0.9743], ["O", 0.2102, 0.9501, 0.1682], ["N", 0.7069, 0.4975, 0.7389], ["Mg", 0.7546, 0.1905, 0.312], ["N", 0.3996, 0.5256, 0.7234], ["Si", 0.3378, 0.4923, 0.86], ["O", 0.0334, 0.8815, 0.5614], ["Mg", 0.1975, 0.7047, 0.8833], ["O", 0.2381, 0.5925, 0.3821], ["O", 0.3015, 0.2935, 0.145], ["O", 0.4908, 0.9465, 0.7928], ["Si", 0.3744, 0.6649, 0.7041], ["N", 0.0017, 0.6242, 0.0511], ["Si", 0.4536, 0.0578, 0.864], ["O", 0.1682, 0.1727, 0.846], ["Mg", 0.4469, 0.3332, 0.4422], ["Mg", 0.5676, 0.5078, 0.6254], ["Mg", 0.4818, 0.2787, 0.926], ["Mg", 0.6662, 0.8214, 0.0272], ["Si", 0.187, 0.0496, 0.8946], ["Si", 0.7744, 0.4598, 0.2541], ["Si", 0.9716, 0.3887, 0.7545], ["Si", 0.3302, 0.4468, 0.6083], ["O", 0.1092, 0.3665, 0.7798], ["Si", 0.3931, 0.9993, 0.4918], ["Si", 0.6211, 0.0912, 0.0685], ["O", 0.4904, 0.0493, 0.1538], ["Mg", 0.2685, 0.859, 0.6843], ["O", 0.9136, 0.4574, 0.2946], ["O", 0.2613, 0.9671, 0.5535], ["Si", 0.1889, 0.3697, 0.1139], ["O", 0.7107, 0.2703, 0.7359], ["N", 0.1886, 0.8416, 0.3815], ["Si", 0.4156, 0.1952, 0.6411], ["O", 0.1973, 0.4914, 0.5884], ["Si", 0.1355, 0.5267, 0.4711], ["Mg", 0.7815, 0.7521, 0.8049], ["O", 0.4824, 0.8925, 0.4981], ["N", 0.3534, 0.7248, 0.5825], ["O", 0.4139, 0.4991, 0.5088], ["O", 0.6497, 0.3523, 0.9317], ["Si", 0.1874, 0.3058, 0.8738], ["Si", 0.9579, 0.7567, 0.0235], ["N", 0.6339, 0.7832, 0.2103], ["O", 0.7372, 0.8927, 0.57], ["O", 0.8417, 0.0418, 0.3286], ["N", 0.822, 0.6848, 0.6354], ["O", 0.1271, 0.3291, 0.9974], ["O", 0.7962, 0.4731, 0.525], ["N", 0.3316, 0.3536, 0.8785], ["Mg", 0.3744, 0.9415, 0.0686], ["Si", 0.4758, 0.7551, 0.5059], ["O", 0.9291, 0.2895, 0.6652], ["O", 0.8029, 0.085, 0.6555], ["N", 0.5531, 0.121, 0.9485], ["O", 0.433, 0.636, 0.1719], ["O", 0.587, 0.381, 0.5232], ["N", 0.7636, 0.4341, 0.1176], ["Si", 0.6644, 0.6955, 0.3216], ["N", 0.6936, 0.2021, 0.1321], ["Si", 0.1327, 0.6243, 0.1175], ["Si", 0.8176, 0.5391, 0.6482], ["Si", 0.4855, 0.7524, 0.2336], ["O", 0.621, 0.7746, 0.849], ["Si", 0.1269, 0.943, 0.4756], ["O", 0.2476, 0.7002, 0.0486], ["N", 0.3519, 0.3079, 0.6008], ["Mg", 0.7196, 0.9505, 0.248], ["O", 0.9124, 0.871, 0.7669], ["O", 0.1189, 0.6897, 0.2347], ["N", 0.755, 0.2291, 0.506], ["O", 0.3785, 0.8385, 0.2206], ["N", 0.4715, 0.1081, 0.5493], ["N", 0.3241, 0.022, 0.9302], ["O", 0.1424, 0.9626, 0.7887], ["Si", 0.8033, 0.2186, 0.642], ["O", 0.7533, 0.7466, 0.4159], ["Si", 0.0078, 0.3598, 0.3149], ["Si", 0.0723, 0.975, 0.1195], ["Si", 0.1434, 0.7008, 0.3681], ["Si", 0.671, 0.3287, 0.0733], ["O", 0.7071, 0.5731, 0.2905], ["N", 0.8805, 0.3926, 0.8669], ["O", 0.0846, 0.3501, 0.2031], ["Mg", 0.4, 0.5567, 0.3561], ["Si", 0.3433, 0.5969, 0.0692], ["O", 0.4295, 0.1612, 0.77], ["Mg", 0.9023, 0.477, 0.0118], ["O", 0.4279, 0.4163, 0.2955], ["N", 0.081, 0.0552, 0.4151], ["Mg", 0.8913, 0.9578, 0.627], ["O", 0.9473, 0.2332, 0.3305], ["O", 0.6128, 0.0572, 0.3436], ["O", 0.7125, 0.3611, 0.3374], ["Mg", 0.669, 0.0553, 0.5291], ["Si", 0.7181, 0.3606, 0.4796], ["O", 0.5204, 0.3425, 0.0983], ["Si", 0.2756, 0.9128, 0.2862], ["O", 0.5924, 0.7039, 0.5739], ["N", 0.0522, 0.641, 0.4651], ["Si", 0.4307, 0.32, 0.2034], ["O", 0.057, 0.7994, 0.9244], ["O", 0.0915, 0.0211, 0.9941], ["Si", 0.7378, 0.3809, 0.8189], ["O", 0.4639, 0.219, 0.2932], ["Si", 0.4912, 0.8247, 0.8621], ["O", 0.419, 0.5557, 0.9637], ["O", 0.0203, 0.0715, 0.1946], ["O", 0.1196, 0.7596, 0.73], ["Si", 0.9791, 0.0933, 0.3257], ["N", 0.3643, 0.7552, 0.809], ["N", 0.5079, 0.7016, 0.3707], ["Si", 0.4857, 0.0832, 0.286], ["Mg", 0.005, 0.7156, 0.6037], ["O", 0.9558, 0.5108, 0.6855], ["O", 0.4839, 0.8403, 0.9983], ["O", 0.092, 0.4057, 0.4171], ["Si", 0.0472, 0.8544, 0.7991], ["O", 0.9881, 0.8583, 0.1175], ["N", 0.2272, 0.5109, 0.119], ["N", 0.3644, 0.0155, 0.3501], ["O", 0.6951, 0.9777, 0.0854], ["Si", 0.7323, 0.7594, 0.5524]]}, "run_times": ["r²SCAN and HSE06 on the channel in our DFT code, 2 runs (3 to 12 atoms): 8 to 30 s each on 16 vCPUs (AMD EPYC, Intel Xeon).", "melt, quench and vibrations of the glass with PET-MAD, 6 runs (124 atoms): 2,067 to 3,829 s each on 4 vCPUs (AMD EPYC).", "r²SCAN relaxation of the glass in our DFT code, 6 runs (124 atoms): 126 to 551 s each on 16 vCPUs (AMD EPYC, Intel Xeon).", "levels of the glass in our DFT code, once with HSE06 and twice with dielectric-dependent PBE0, 6 runs (124 atoms): 183 to 362 s each on 16 vCPUs (AMD EPYC, Intel Xeon).", "melt and quench of the film with PET-MAD, 16 runs (150 atoms): 918 to 3,457 s each on 4 vCPUs (AMD EPYC, Intel Xeon).", "relaxation of the sheet on the film with PET-MAD and D3, 16 runs (186 atoms): 494 to 1,458 s each on 4 vCPUs (AMD EPYC).", "r²SCAN+rVV10 relaxation of the stack in our DFT code, 16 runs (186 atoms): 57 to 361 s each on 16 vCPUs (AMD EPYC, Intel Xeon)."]}